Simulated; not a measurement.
{"formula": "CrTeS", "space_group": "F-43m", "property": "phonon spectrum", "method": {"name": "harmonic phonons by finite displacements in r²SCAN", "program": "The DFT code for the forces and phonopy 4.13 for the interpolation, with our own scripts for the force constants and sums", "known_error": "In our tests on crystals that r²SCAN makes magnetic metals, the highest optical frequency at Γ, without any longitudinal shift, was typically 4% from the measured one and at worst 19% (12 crystals), but it gave a stable ferromagnet (hcp Co) a large imaginary mode in two programs."}, "notes": ["The force constants are from frozen waves at 4 distinct wavevectors, on a superlattice that is at least 14 Å across. The softest waves were calculated again with more k-points.", "Its magnetic state has less symmetry than its space group, as has any distortion that comes with it, which can split modes, and where it makes two kinds of one named point, the softer is listed.", "The electrons are smeared by 0.15 eV, which weakens any anomaly that comes from the Fermi surface.", "The sums over the modes are given whether or not the crystal survives to each temperature, and leave out anharmonicity, thermal expansion, the electrons' part and the spins' part.", "The k-points can move a metal's low modes far: in our tests a denser mesh raised one by half in one metal, and made a large imaginary one real in another.", "An instability that the Fermi surface causes between the calculated wavevectors could be missed, as could a weak one to a uniform strain.", "The Debye temperature is that of a Debye spectrum with the same mean frequency, and can lie far from the usual one, which rests on the sound waves.", "The values leave out spin–orbit coupling.", "The remaining notes are on the crystal's structure and ground state.", "Without a U, r²SCAN can turn an insulating sulfide or selenide with moments into a metal, as r²SCAN did GaV₄S₈ in our tests, though most such metals had no gap in HSE06 either.", "r²SCAN can give a metal moments that are too large, or that the real one lacks, and can choose the wrong order."], "caution": "Some of these results are doubtful; see the notes after them.", "structure": {"cell": {"a": 10.275}, "sites": [["Cr", "16e", 0.1058, 0.1058, 0.1058], ["Te", "16e", 0.3706, 0.3706, 0.3706], ["S", "16e", 0.8807, 0.8807, 0.8807]], "relaxed_in": "r²SCAN", "starting_structure": "a calculated one from the Open Quantum Materials Database"}, "values": {"has_imaginary_modes": null, "highest_frequency_cm-1": 376, "optical_frequencies_at_gamma_cm-1": [62, 86, 86, 94, 94, 96, 96, 109, 121, 144, 144, 144, 147, 150, 150, 170, 179, 195, 199, 199, 238, 274, 274, 282, 288, 292, 300, 300, 304, 352, 368, 371, 371], "frequencies_at_zone_boundary_cm-1": {"L": [8, 26, 29, 62, 67, 68, 82, 84, 86, 98, 106, 108, 139, 145, 146, 148, 151, 153, 169, 177, 190, 200, 203, 228, 275, 275, 281, 292, 293, 302, 304, 306, 346, 368, 372, 375], "X": [30, 47, 48, 48, 51, 59, 72, 80, 82, 90, 102, 106, 143, 145, 146, 147, 150, 156, 168, 174, 187, 202, 204, 225, 276, 277, 279, 291, 294, 298, 304, 309, 344, 366, 373, 376]}, "dispersion_cm-1": {"(ζ, 0, 0)": {"ζ = 0": [0, 0, 0, 62, 86, 86, 94, 94, 96, 96, 109, 121, 144, 144, 144, 147, 149, 149, 170, 179, 195, 199, 199, 238, 274, 274, 283, 288, 292, 300, 300, 304, 352, 368, 371, 371], "ζ = 1/2*": [10, 25, 32, 58, 74, 78, 80, 84, 87, 101, 105, 113, 142, 144, 146, 148, 149, 153, 168, 177, 192, 200, 202, 232, 275, 275, 281, 290, 293, 299, 302, 306, 348, 367, 373, 374], "ζ = 1": [30, 47, 48, 48, 51, 59, 72, 80, 82, 90, 102, 106, 143, 145, 146, 147, 150, 156, 168, 174, 187, 202, 204, 225, 276, 277, 279, 291, 294, 298, 304, 309, 344, 366, 373, 376]}, "(ζ, ζ, 0)": {"ζ = 0": [0, 0, 0, 62, 86, 86, 94, 94, 96, 96, 109, 121, 144, 144, 144, 147, 149, 149, 170, 179, 195, 199, 199, 238, 274, 274, 283, 288, 292, 300, 300, 304, 352, 368, 371, 371], "ζ = 1/2*": [16, 31, 39, 59, 66, 69, 80, 83, 87, 91, 106, 109, 140, 144, 146, 149, 152, 154, 169, 178, 191, 200, 203, 229, 275, 275, 281, 292, 293, 301, 304, 307, 346, 368, 372, 375], "ζ = 1": [47, 47, 47, 54, 54, 61, 70, 79, 79, 86, 100, 108, 143, 143, 145, 145, 156, 156, 176, 182, 188, 204, 204, 226, 276, 276, 282, 292, 293, 303, 309, 309, 346, 371, 371, 373]}, "(ζ, ζ, ζ)": {"ζ = 0": [0, 0, 0, 62, 86, 86, 94, 94, 96, 96, 109, 121, 144, 144, 144, 147, 149, 149, 170, 179, 195, 199, 199, 238, 274, 274, 283, 288, 292, 300, 300, 304, 352, 368, 371, 371], "ζ = 1/4*": [6, 16, 31, 61, 76, 79, 84, 88, 91, 98, 107, 116, 143, 145, 145, 147, 150, 152, 170, 178, 193, 200, 201, 233, 275, 275, 282, 290, 292, 301, 302, 305, 349, 368, 372, 373], "ζ = 1/2": [8, 26, 29, 62, 67, 68, 82, 84, 86, 98, 106, 108, 139, 145, 146, 148, 151, 153, 169, 177, 190, 200, 203, 228, 275, 275, 281, 292, 293, 302, 304, 306, 346, 368, 372, 375]}}, "density_of_states": {"bin_width_cm-1": 20, "percent_of_modes": [2, 5, 3, 9, 9, 6, 0, 17, 5, 3, 5, 3, 0, 6, 9, 8, 0, 3, 8]}, "mean_frequency_cm-1": 185, "mean_frequency_by_element_cm-1": {"Cr": 208, "Te": 93, "S": 256}, "debye_temperature_of_the_mean_frequency_K": 356, "widest_gap_cm-1": 36, "branch_groups": [{"branches": 12, "range_cm-1": [0, 121], "kinetic_energy_percent": {"Te": 77, "Cr": 16}}, {"branches": 6, "range_cm-1": [139, 156], "kinetic_energy_percent": {"Cr": 38, "S": 33, "Te": 30}}, {"branches": 5, "range_cm-1": [168, 204], "kinetic_energy_percent": {"Cr": 59, "S": 25, "Te": 16}}, {"branches": 1, "range_cm-1": [225, 238], "kinetic_energy_percent": {"Cr": 73, "S": 18}}, {"branches": 8, "range_cm-1": [274, 309], "kinetic_energy_percent": {"S": 63, "Cr": 37}}, {"branches": 1, "range_cm-1": [344, 352], "kinetic_energy_percent": {"S": 84, "Cr": 16}}, {"branches": 3, "range_cm-1": [366, 376], "kinetic_energy_percent": {"S": 64, "Cr": 36}}], "zero_point_energy_meV_per_atom": 34.5, "vibrational_free_energy_meV_per_atom": {"50 K": 33, "100 K": 29, "200 K": 8, "298 K": -23, "600 K": -159, "1000 K": -399}, "vibrational_entropy_J_per_K_mol_atoms": {"50 K": 5.4, "100 K": 13.1, "200 K": 25.6, "298 K": 34.4, "600 K": 51.0, "1000 K": 63.6}, "isochoric_heat_capacity_J_per_K_mol_atoms": {"50 K": 7.6, "100 K": 14.6, "200 K": 20.9, "298 K": 22.9, "600 K": 24.4, "1000 K": 24.7}, "isochoric_specific_heat_at_298_K_J_per_g_K": 0.325, "mean_on_site_force_constant_N_per_m": {"Cr": 159, "Te": 82, "S": 140}, "rms_displacement_along_one_axis_at_298_K_Å": null, "rms_displacement_along_one_axis_at_0_K_Å": null}, "ground_state": {"method": "r²SCAN", "program": "dft", "energy_above_hull_meV_per_atom": 125, "magnetic_order": "antiferromagnetic"}, "notes_on_the_results": {"notes": ["No mode is imaginary at the wavevectors that were calculated. Between them the interpolation dips to 6i cm⁻¹ in a few modes, which is probably its own error.", "The mode of 8 cm⁻¹ at L is within the calculation's noise of zero, and so might be imaginary.", "The zone's boundary is listed only where a wave doubles the cell. The softest mode there has 65% of its kinetic energy on Te, 21% on Cr and 14% on S.", "The displacements are unsettled and may be far off, and the sums at 50 to 200 K are less sure than the rest, since they rest on the longest waves, which the interpolation makes too soft.", "The forces are those of its calculated antiferromagnetic order at 0 K.", "The dispersion's lines are in the reciprocal axes of the conventional cell, and run from Γ up to the wave that doubles the primitive cell. A point with * is interpolated, which is least sure for the lowest branches, and can make a real mode imaginary. The moments make some equivalent directions unlike. Each line is only one of those, and its indices don't say which. Here the interpolation may well make the lowest modes too soft.", "The remaining notes are on the crystal's structure and ground state.", "In its magnetic order, a distortion strains the crystal by up to 1.1% and shifts atoms by up to 0.03 Å, which is averaged out in the structure that is given."]}, "run_times": {"this_property": ["r²SCAN single point, 71 runs (spin-polarised): from 36 s (24 atoms, 108 k-points) to 5.8 min (48 atoms, 128 k-points) on 16 vCPUs (AMD EPYC), summing to 2.9 h.", "phonopy, phonon spectrum and thermal properties from given force constants (12 atoms): 2 s on 4 vCPUs (Intel Xeon).", "phonopy, phonon density of states from given force constants (12 atoms): 2 s on 4 vCPUs (Intel Xeon).", "phonopy, phonon dispersion from given force constants (12 atoms): 1 s on 4 vCPUs (Intel Xeon).", "Together these used 47 vCPU-hours."]}}